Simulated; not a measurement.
{"material": "amorphous SiO₂/largely crystalline HfO₂ with an oxide layer of 75% Nb and 25% Al", "family": "dipole layers between amorphous silica and largely crystalline hafnia", "design": {"dopant": "Nb", "codopant": "Al", "share": 25}, "added_cations_1e14_per_cm2": {"Al": 1.81, "Nb": 5.44}, "method": "Learned potentials made this structure. NEP89 quenched the two films, and PET-MAD relaxed them, and then, with every mass set to 25 u, melted the middle of the stack at 5000 K, held it at 3200 K for 4.5 ps, cooled it to 1400 K in 9 ps and then to 100 K, and relaxed it. r²SCAN at 500 eV (PAW, Γ point, dipole correction) then relaxed it for up to 12 steps, towards 0.12 eV/Å. Atoms tagged 0 stayed where the potentials put them, and those tagged 2 moved as one body. The undoped stacks' and crystalline oxides' values were calculated beforehand in the DFT code, with the same PAW files. A threshold shift is the vacuum step of a blank, which is the same stack with a layer of HfO₂, less this stack's.", "check_against_measurements": "This method missed its check: for six elements, differences between mean shifts were 0.32 V off, where 0.25 was allowed and predicting no change gives 0.44. That supports a large change's direction, and not its size. The other quantities are unchecked. Measured with Al alone, in other stacks: +40 mV for each 10¹⁴/cm² (Suarez-Segovia et al., IEEE Electron Device Letters), and +0.12 V for 0.56 nm of its oxide (Zheng et al., IEEE Transactions on Electron Devices, 2022). No measured shift was compared for Nb.", "limits": "There is no silicon channel, gate metal or fixed charge, and the layer was put at the interface by hand. The potentials have no explicit long-range electrostatics. PET-MAD's energies favour large dipoles more than r²SCAN's do, so it probably exaggerates differences between layers. The slab's free faces can set its gap. The melt's height is fixed by an assumed volume for each oxide, which the added thickness mostly repeats.", "note": "This is one small glass. Its step scatters from glass to glass by 0.6 to 1.2 V, depending on the layer, so only the mean of many is a prediction. A state's shares are as the DFT code divides it among the atoms, and another division would give other shares.", "zero_of_the_shifts": "The blank only adds HfO₂ to HfO₂, which should shift nothing, yet its vacuum step lies 0.26 ± 0.05 V from that of the stack with no layer, for an unknown cause. So the zero of these shifts is unsure by about that much, and those from the blank were mostly more negative than the measured ones. This layer's mean shift is negative from the blank and positive from the stack with no layer, so the calculation doesn't show which way it moves a threshold.", "threshold_shift_of_all_cells_V": {"mean": -0.023, "standard_error": 0.067, "cells": 127, "mean_from_the_stack_with_no_layer": 0.238}, "r2SCAN": {"vacuum_step_hafnia_less_silica_eV": -0.886, "slab_gap_eV": 3.41, "highest_filled_state_shares": {"O": 0.95, "Si": 0.0, "Hf": 0.04, "Nb": 0.01, "Al": 0.0}, "lowest_empty_state_shares": {"O": 0.31, "Si": 0.0, "Hf": 0.02, "Nb": 0.67, "Al": 0.0}, "threshold_shift_V": -0.509, "largest_force_left_eV_per_angstrom": 0.084, "dopants": {"Al": {"effective_coordination_number": 3.92, "oxygen_bond_angstrom": 1.76, "share_of_its_oxygens_on_Si": 0.0, "share_of_its_oxygens_on_Hf": 0.38}, "Nb": {"effective_coordination_number": 4.8, "oxygen_bond_angstrom": 1.922, "share_of_its_oxygens_on_Si": 0.07, "share_of_its_oxygens_on_Hf": 0.63}}, "Si_O_Si_bridges": 47, "oxygens_on_one_Si": 2, "O_O_bonds": 0}, "structure_from_the_learned_potentials": {"cell_angstrom": [10.5, 10.5, 30.0], "elements": "O O Si O Si O O O O O Si Si O O O O O O O Si O O Si O O O O O Si O O O O Si O Si O Si O O Si O O O Si O O O Si O Si Si Si Si Si O O O O O O O O O Si Si Si Si O Si O Si O O O Hf O O O O O O O Hf Hf O O O O O Hf Hf O O O O O O Hf Hf O O Hf O Hf O O Hf Hf O Hf Hf O O Hf O Hf O O Hf O O O O O O Hf O Hf O O Hf O O O Hf O Hf Hf O O Hf Hf O O O Nb O Al O O O O O O O O O Nb O O Al O Nb Nb O O O Nb Nb", "tags": "11101100100001111100010011001010101110101001101101000000001100000111111121221212111222211121221111211111122112211222122221212222112211121122211211111111111111111111111111", "positions_angstrom": [[2.338, 3.48, 11.987], [10.238, 4.694, 9.782], [1.951, 0.584, 9.699], [2.556, 7.418, 8.954], [2.177, 1.968, 11.527], [7.28, 1.901, 13.377], [2.048, 0.667, 8.127], [3.734, 3.728, 6.194], [1.587, 9.56, 10.082], [0.396, 8.59, 7.91], [4.088, 7.032, 8.604], [5.14, 9.681, 7.075], [4.251, 5.845, 7.517], [2.148, 1.029, 12.836], [3.989, 9.633, 12.187], [8.47, 4.056, 12.649], [0.164, 7.361, 10.14], [0.821, 5.652, 11.948], [7.866, 5.01, 7.805], [4.957, 4.532, 6.878], [5.914, 10.472, 8.277], [8.188, 0.014, 9.617], [1.022, 4.642, 8.768], [4.654, 8.32, 7.814], [6.422, 1.568, 10.883], [6.092, 8.991, 10.321], [7.579, 8.41, 8.105], [7.849, 2.363, 8.544], [8.681, 2.454, 12.771], [9.134, 9.117, 6.033], [9.753, 2.028, 13.931], [1.551, 3.405, 7.856], [7.341, 4.174, 10.176], [1.189, 8.236, 9.258], [6.504, 10.061, 12.624], [10.18, 5.986, 10.814], [5.445, 7.572, 12.314], [7.139, 3.821, 8.624], [3.511, 5.788, 12.01], [9.204, 5.132, 5.662], [2.232, 4.992, 11.452], [6.347, 9.361, 6.0], [3.873, 10.435, 6.402], [2.25, 4.942, 9.81], [5.494, 9.083, 11.829], [7.524, 7.031, 5.919], [6.126, 5.228, 12.033], [0.94, 1.632, 10.479], [2.306, 0.413, 6.544], [3.254, 1.247, 10.473], [7.704, 5.474, 6.256], [7.001, 9.549, 9.1], [0.225, 5.644, 6.049], [2.143, 3.384, 6.314], [7.676, 8.526, 6.48], [5.615, 3.677, 8.095], [6.231, 4.824, 5.85], [2.024, 1.841, 5.81], [4.894, 6.532, 9.927], [8.915, 1.934, 11.245], [0.423, 7.21, 5.593], [0.58, 5.734, 7.643], [1.295, 9.807, 5.878], [1.266, 4.502, 5.485], [0.193, 8.676, 6.318], [4.984, 6.26, 11.536], [7.636, 4.925, 11.565], [7.862, 1.551, 10.042], [8.654, 6.177, 11.312], [6.189, 1.154, 12.465], [4.718, 1.427, 13.081], [3.534, 0.294, 13.257], [9.232, 6.912, 22.68], [0.575, 8.21, 20.668], [7.483, 9.664, 24.454], [5.735, 8.375, 24.074], [4.042, 8.202, 20.521], [2.237, 4.392, 22.491], [4.035, 0.261, 20.482], [3.987, 1.982, 24.513], [6.172, 2.708, 18.82], [3.709, 0.807, 17.231], [7.12, 4.466, 16.348], [9.239, 3.133, 24.079], [0.484, 0.548, 22.98], [5.741, 4.383, 22.494], [0.488, 1.982, 24.507], [0.968, 9.019, 15.978], [0.541, 0.246, 20.819], [5.824, 5.499, 19.026], [9.233, 8.376, 24.073], [9.313, 9.235, 20.421], [3.98, 9.666, 24.448], [7.484, 7.224, 24.501], [1.725, 10.241, 18.538], [5.71, 8.013, 18.651], [4.016, 5.467, 20.849], [7.578, 5.524, 20.869], [7.484, 5.793, 22.974], [4.228, 1.75, 18.896], [7.345, 0.357, 20.848], [7.404, 8.321, 20.605], [5.669, 9.401, 20.256], [8.089, 1.208, 16.649], [2.256, 9.306, 20.279], [3.982, 7.226, 24.5], [3.984, 4.421, 24.446], [2.31, 3.917, 20.41], [0.491, 1.377, 19.091], [0.48, 9.667, 24.445], [3.983, 5.795, 22.974], [7.438, 6.813, 19.216], [7.61, 2.922, 20.769], [7.489, 1.98, 24.515], [3.985, 0.548, 22.986], [0.486, 4.422, 24.442], [3.938, 6.565, 19.091], [5.738, 9.634, 22.496], [2.235, 6.914, 22.676], [5.739, 3.13, 24.081], [2.237, 1.662, 22.692], [2.245, 6.401, 14.881], [5.734, 6.908, 22.684], [5.2, 7.128, 14.906], [2.232, 9.638, 22.49], [9.237, 4.387, 22.491], [2.238, 3.134, 24.076], [5.738, 1.659, 22.699], [0.612, 7.172, 15.482], [5.671, 1.947, 15.963], [9.235, 1.662, 22.695], [7.486, 0.545, 22.987], [0.315, 5.518, 20.788], [6.148, 0.289, 18.53], [4.167, 2.981, 20.592], [2.234, 8.378, 24.07], [2.217, 5.29, 18.993], [5.836, 4.128, 20.432], [0.484, 5.797, 22.969], [7.489, 4.42, 24.449], [9.229, 9.637, 22.494], [9.275, 4.121, 20.364], [0.582, 6.712, 19.155], [0.485, 7.226, 24.496], [2.277, 2.294, 19.103], [3.225, 10.281, 14.748], [5.708, 7.821, 16.51], [6.31, 9.495, 16.01], [6.419, 0.558, 16.714], [8.871, 5.258, 18.632], [9.281, 7.767, 19.011], [0.491, 1.371, 16.833], [9.269, 6.374, 15.044], [4.097, 3.506, 17.74], [0.186, 6.296, 17.158], [3.818, 8.652, 16.837], [4.351, 6.202, 17.053], [4.402, 4.396, 14.985], [2.615, 9.944, 16.566], [7.416, 6.955, 17.048], [9.207, 2.603, 18.831], [3.851, 6.026, 15.325], [0.451, 2.974, 20.564], [5.319, 3.688, 16.405], [7.675, 1.538, 19.361], [9.136, 0.151, 19.015], [2.252, 7.768, 18.843], [9.683, 3.798, 16.188], [8.72, 5.458, 16.578], [9.593, 1.995, 15.876]]}, "structure_after_r2SCAN": {"cell_angstrom": [10.5, 10.5, 30.0], "elements": "O O Si O Si O O O O O Si Si O O O O O O O Si O O Si O O O O O Si O O O O Si O Si O Si O O Si O O O Si O O O Si O Si Si Si Si Si O O O O O O O O O Si Si Si Si O Si O Si O O O Hf O O O O O O O Hf Hf O O O O O Hf Hf O O O O O O Hf Hf O O Hf O Hf O O Hf Hf O Hf Hf O O Hf O Hf O O Hf O O O O O O Hf O Hf O O Hf O O O Hf O Hf Hf O O Hf Hf O O O Nb O Al O O O O O O O O O Nb O O Al O Nb Nb O O O Nb Nb", "tags": "11101100100001111100010011001010101110101001101101000000001100000111111121221212111222211121221111211111122112211222122221212222112211121122211211111111111111111111111111", "positions_angstrom": [[2.151, 3.474, 11.995], [10.248, 4.697, 9.794], [1.936, 0.582, 9.695], [2.556, 7.418, 8.954], [2.087, 1.963, 11.524], [7.371, 1.852, 13.321], [2.048, 0.667, 8.127], [3.734, 3.728, 6.194], [1.612, 9.552, 10.081], [0.396, 8.59, 7.91], [4.088, 7.032, 8.604], [5.14, 9.681, 7.075], [4.251, 5.845, 7.517], [2.164, 1.048, 12.847], [3.976, 9.761, 12.031], [8.474, 4.07, 12.634], [0.148, 7.38, 10.126], [0.845, 5.721, 11.936], [7.866, 5.01, 7.805], [4.957, 4.532, 6.878], [5.914, 10.472, 8.277], [8.206, 0.006, 9.6], [1.022, 4.642, 8.768], [4.654, 8.32, 7.814], [6.462, 1.549, 10.842], [6.127, 8.957, 10.32], [7.579, 8.41, 8.105], [7.849, 2.363, 8.544], [8.743, 2.474, 12.746], [9.134, 9.117, 6.033], [9.859, 2.09, 13.874], [1.551, 3.405, 7.856], [7.316, 4.193, 10.176], [1.189, 8.236, 9.258], [6.458, 10.057, 12.623], [10.185, 6.006, 10.81], [5.226, 7.619, 12.293], [7.139, 3.821, 8.624], [3.544, 5.663, 11.973], [9.204, 5.132, 5.662], [2.208, 4.975, 11.438], [6.347, 9.361, 6.0], [3.873, 10.435, 6.402], [2.253, 4.932, 9.8], [5.45, 9.107, 11.789], [7.524, 7.031, 5.919], [6.172, 5.334, 12.046], [0.867, 1.556, 10.49], [2.306, 0.413, 6.544], [3.197, 1.334, 10.45], [7.704, 5.474, 6.256], [7.001, 9.549, 9.1], [0.225, 5.644, 6.049], [2.143, 3.384, 6.314], [7.676, 8.526, 6.48], [5.615, 3.677, 8.095], [6.231, 4.824, 5.85], [2.024, 1.841, 5.81], [4.904, 6.525, 9.908], [8.948, 1.975, 11.204], [0.423, 7.21, 5.593], [0.58, 5.734, 7.643], [1.295, 9.807, 5.878], [1.266, 4.502, 5.485], [0.193, 8.676, 6.318], [4.964, 6.258, 11.512], [7.648, 4.95, 11.556], [7.899, 1.547, 10.023], [8.662, 6.198, 11.294], [6.238, 1.164, 12.424], [4.765, 1.542, 12.964], [3.614, 0.39, 13.165], [9.879, 7.019, 22.476], [1.219, 8.318, 20.475], [8.13, 9.772, 24.249], [6.382, 8.483, 23.869], [4.682, 8.316, 20.336], [2.884, 4.499, 22.286], [4.645, 0.378, 20.319], [4.634, 2.089, 24.308], [6.777, 2.828, 18.612], [4.237, 0.957, 17.033], [7.768, 4.558, 16.164], [9.886, 3.24, 23.874], [1.131, 0.655, 22.775], [6.388, 4.491, 22.289], [1.135, 2.089, 24.303], [1.512, 9.076, 15.961], [1.176, 0.359, 20.635], [6.467, 5.615, 18.828], [9.88, 8.484, 23.868], [9.95, 9.348, 20.226], [4.627, 9.773, 24.244], [8.131, 7.332, 24.296], [2.33, 10.375, 18.394], [6.367, 8.134, 18.474], [4.654, 5.578, 20.641], [8.222, 5.632, 20.669], [8.131, 5.9, 22.769], [4.821, 1.872, 18.706], [7.979, 0.484, 20.616], [8.041, 8.443, 20.421], [6.305, 9.526, 20.072], [8.554, 1.437, 16.766], [2.898, 9.416, 20.12], [4.629, 7.334, 24.295], [4.631, 4.529, 24.241], [2.934, 4.053, 20.205], [1.105, 1.515, 18.938], [1.127, 9.774, 24.24], [4.63, 5.902, 22.769], [8.079, 6.932, 19.039], [8.25, 3.034, 20.527], [8.136, 2.087, 24.31], [4.632, 0.655, 22.781], [1.133, 4.53, 24.237], [4.577, 6.695, 18.9], [6.385, 9.742, 22.291], [2.882, 7.022, 22.471], [6.386, 3.237, 23.876], [2.884, 1.769, 22.487], [2.901, 6.605, 14.73], [6.381, 7.016, 22.479], [5.896, 7.246, 14.754], [2.879, 9.745, 22.286], [9.884, 4.494, 22.286], [2.884, 3.241, 23.872], [6.385, 1.766, 22.494], [1.215, 7.3, 15.281], [6.21, 2.086, 15.817], [9.882, 1.77, 22.49], [8.133, 0.652, 22.782], [0.97, 5.631, 20.575], [6.673, 0.397, 18.372], [4.786, 3.1, 20.392], [2.88, 8.486, 23.865], [2.855, 5.438, 18.79], [6.466, 4.234, 20.224], [1.131, 5.904, 22.764], [8.136, 4.528, 24.244], [9.876, 9.745, 22.289], [9.912, 4.243, 20.162], [1.233, 6.846, 18.949], [1.132, 7.334, 24.291], [2.879, 2.449, 18.896], [3.53, 10.341, 14.651], [6.369, 7.984, 16.343], [6.998, 9.652, 15.841], [6.928, 0.696, 16.575], [9.506, 5.378, 18.438], [9.919, 7.887, 18.827], [0.985, 1.439, 16.636], [9.882, 6.484, 14.844], [4.711, 3.671, 17.595], [0.799, 6.414, 16.954], [4.522, 8.824, 16.687], [4.997, 6.357, 16.878], [5.019, 4.549, 14.834], [3.171, 10.005, 16.525], [8.066, 7.076, 16.873], [9.867, 2.74, 18.624], [4.501, 6.186, 15.169], [1.079, 3.088, 20.399], [5.932, 3.841, 16.258], [8.304, 1.655, 19.106], [9.781, 0.269, 18.833], [2.899, 7.921, 18.628], [10.351, 3.926, 16.028], [9.346, 5.592, 16.392], [10.051, 2.145, 15.825]]}, "run_times": ["melt and quench of 2 cells with the learned potential PET-MAD, 64 runs (170 atoms): 2,141 to 6,332 s each on 4 vCPUs (AMD EPYC, Intel Xeon).", "r²SCAN relaxation, 128 runs (170 atoms): 119 to 1,205 s each on 16 vCPUs (AMD EPYC, Intel Xeon).", "HSE06 single point, 4 runs (170 atoms): 407 to 812 s each on 16 vCPUs (AMD EPYC)."]}